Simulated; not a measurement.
{"material": "amorphous SiO₂/largely crystalline HfO₂ with an oxide layer of 75% Ba and 25% Ge", "family": "dipole layers between amorphous silica and largely crystalline hafnia", "design": {"dopant": "Ba", "codopant": "Ge", "share": 25}, "added_cations_1e14_per_cm2": {"Ba": 5.44, "Ge": 1.81}, "method": "Learned potentials made this structure. NEP89 quenched the two films, and PET-MAD relaxed them, and then, with every mass set to 25 u, melted the middle of the stack at 5000 K, held it at 3200 K for 4.5 ps, cooled it to 1400 K in 9 ps and then to 100 K, and relaxed it. r²SCAN at 500 eV (PAW, Γ point, dipole correction) then relaxed it for up to 12 steps, towards 0.12 eV/Å. Atoms tagged 0 stayed where the potentials put them, and those tagged 2 moved as one body. The undoped stacks' and crystalline oxides' values were calculated beforehand in the DFT code, with the same PAW files. A threshold shift is the vacuum step of a blank, which is the same stack with a layer of HfO₂, less this stack's.", "check_against_measurements": "This method missed its check: for six elements, differences between mean shifts were 0.32 V off, where 0.25 was allowed and predicting no change gives 0.44. That supports a large change's direction, and not its size. The other quantities are unchecked. No measured shift was compared for Ba. No measured shift was compared for Ge.", "limits": "There is no silicon channel, gate metal or fixed charge, and the layer was put at the interface by hand. The potentials have no explicit long-range electrostatics. PET-MAD's energies favour large dipoles more than r²SCAN's do, so it probably exaggerates differences between layers. The slab's free faces can set its gap. The melt's height is fixed by an assumed volume for each oxide, which the added thickness mostly repeats.", "note": "This is one small glass. Its step scatters from glass to glass by 0.6 to 1.2 V, depending on the layer, so only the mean of many is a prediction. A state's shares are as the DFT code divides it among the atoms, and another division would give other shares.", "zero_of_the_shifts": "The blank only adds HfO₂ to HfO₂, which should shift nothing, yet its vacuum step lies 0.26 ± 0.05 V from that of the stack with no layer, for an unknown cause. So the zero of these shifts is unsure by about that much, and those from the blank were mostly more negative than the measured ones.", "threshold_shift_of_all_cells_V": {"mean": -1.152, "standard_error": 0.093, "cells": 126, "mean_from_the_stack_with_no_layer": -0.889}, "r2SCAN": {"vacuum_step_hafnia_less_silica_eV": -0.627, "slab_gap_eV": 4.248, "highest_filled_state_shares": {"O": 0.95, "Si": 0.0, "Hf": 0.05, "Ba": 0.0, "Ge": 0.0}, "lowest_empty_state_shares": {"O": 0.51, "Si": 0.02, "Hf": 0.38, "Ba": 0.05, "Ge": 0.03}, "threshold_shift_V": -0.724, "largest_force_left_eV_per_angstrom": 0.101, "dopants": {"Ba": {"effective_coordination_number": 5.87, "oxygen_bond_angstrom": 2.739, "share_of_its_oxygens_on_Si": 0.48, "share_of_its_oxygens_on_Hf": 0.52}, "Ge": {"effective_coordination_number": 3.97, "oxygen_bond_angstrom": 1.755, "share_of_its_oxygens_on_Si": 0.14, "share_of_its_oxygens_on_Hf": 0.57}}, "Si_O_Si_bridges": 43, "oxygens_on_one_Si": 10, "O_O_bonds": 0}, "structure_from_the_learned_potentials": {"cell_angstrom": [10.5, 10.5, 29.0], "elements": "O O O O Si O O Si O Si O Si O O O O O Si Si O O Si Si Si O Si O O O Si O O O Si Si O O O Si O Si O O Si O Si O O Si O O O O O Si O O O O O O Si O Si Si O O O Si O O Si O O Hf O O O O O Hf O Hf Hf O O O Hf Hf O Hf Hf O O Hf Hf O O O O O O O O O Hf O O Hf Hf O O O O O O O Hf O O O Hf Hf Hf O Hf Hf O O O Hf O O O Hf O O O Hf O Hf O Hf O Ba Ba Ge O O O O Ba O O Ba Ba Ba O O O Ge O", "tags": "111010101100111010101010011111110101000001110000000000011001110011110001112212122212112122222111111122121221212212112121112111222212211221112122111111111111111111", "positions_angstrom": [[3.78, 8.294, 12.374], [7.896, 8.078, 9.677], [1.391, 2.322, 12.717], [5.884, 2.443, 5.326], [1.841, 1.328, 11.572], [0.564, 1.267, 5.241], [7.84, 1.917, 12.508], [8.22, 1.629, 8.126], [8.893, 5.821, 8.984], [4.156, 6.85, 11.599], [4.979, 0.571, 7.091], [3.121, 4.092, 7.508], [7.265, 3.372, 16.284], [0.486, 9.623, 9.378], [0.536, 5.005, 10.437], [8.508, 2.124, 5.086], [9.542, 0.748, 11.172], [9.2, 8.319, 5.703], [1.574, 8.585, 8.771], [8.0, 7.351, 5.097], [5.455, 0.658, 9.786], [5.835, 0.018, 8.344], [8.307, 7.915, 11.283], [1.862, 1.843, 8.603], [3.276, 1.653, 5.457], [4.39, 8.036, 8.765], [8.122, 2.048, 9.641], [2.89, 5.026, 8.872], [2.728, 6.002, 11.337], [1.908, 5.752, 9.943], [9.01, 3.783, 11.131], [1.328, 7.168, 9.482], [7.012, 6.582, 7.374], [9.391, 5.235, 10.419], [3.934, 6.487, 5.995], [3.114, 9.01, 9.069], [9.583, 1.3, 7.322], [5.411, 6.386, 5.301], [4.66, 1.943, 6.275], [0.157, 7.94, 5.054], [6.974, 6.236, 5.773], [1.246, 10.309, 11.859], [3.373, 2.066, 9.213], [8.648, 2.143, 11.153], [1.915, 0.639, 7.511], [9.534, 1.0, 5.719], [1.792, 3.168, 7.64], [2.84, 7.321, 5.136], [8.152, 7.243, 8.334], [7.395, 0.229, 7.938], [2.162, 9.77, 5.25], [4.149, 7.168, 7.437], [7.429, 4.682, 5.454], [3.195, 5.057, 6.22], [1.643, 8.293, 5.633], [5.289, 2.907, 11.155], [4.681, 7.173, 10.089], [9.048, 9.944, 5.452], [7.467, 2.858, 7.368], [8.758, 6.304, 11.51], [5.072, 6.012, 12.528], [5.677, 3.081, 16.09], [4.41, 3.12, 7.365], [1.981, 0.748, 5.866], [4.444, 1.84, 10.387], [1.134, 1.714, 10.05], [5.664, 8.935, 8.424], [3.456, 1.077, 11.503], [7.337, 3.072, 5.76], [9.196, 7.953, 7.306], [1.437, 8.235, 7.23], [10.488, 9.954, 10.889], [0.803, 5.606, 19.638], [6.018, 1.292, 19.377], [2.196, 0.471, 23.518], [0.444, 6.87, 23.943], [8.34, 9.102, 15.62], [2.2, 9.718, 21.934], [0.086, 7.564, 17.841], [5.697, 9.725, 21.931], [9.195, 0.472, 23.516], [5.696, 7.198, 22.132], [9.194, 7.885, 19.349], [5.696, 0.475, 23.515], [1.454, 3.064, 18.033], [4.941, 2.834, 17.531], [5.696, 1.948, 22.125], [6.893, 10.12, 19.554], [7.447, 8.312, 22.414], [7.447, 4.429, 23.888], [5.696, 5.724, 23.519], [0.448, 3.057, 22.416], [3.948, 4.429, 23.891], [0.097, 2.497, 15.481], [3.588, 5.76, 16.439], [2.097, 4.044, 19.632], [1.69, 10.277, 17.358], [0.555, 8.327, 20.219], [0.454, 8.59, 15.274], [0.364, 3.097, 20.34], [0.446, 4.427, 23.888], [9.197, 7.193, 22.122], [3.861, 3.195, 20.254], [7.449, 6.872, 23.941], [7.128, 8.182, 20.25], [7.447, 3.062, 22.414], [2.196, 7.19, 22.128], [2.604, 7.612, 17.143], [3.945, 8.31, 22.418], [9.246, 4.38, 19.815], [7.447, 9.68, 23.889], [0.445, 9.677, 23.885], [8.58, 6.143, 19.924], [2.196, 1.94, 22.127], [8.022, 7.284, 17.674], [3.847, 7.706, 19.905], [3.944, 6.87, 23.946], [5.606, 7.201, 19.14], [9.198, 1.943, 22.127], [2.924, 9.536, 14.929], [3.08, 5.477, 18.462], [1.9, 7.191, 19.077], [3.946, 3.061, 22.416], [9.535, 7.392, 16.082], [7.599, 3.272, 20.226], [0.287, 4.007, 16.587], [2.196, 5.721, 23.52], [5.696, 4.476, 21.933], [3.946, 1.62, 23.942], [3.948, 9.679, 23.892], [5.675, 3.212, 19.429], [7.445, 1.622, 23.94], [9.194, 9.721, 21.931], [7.552, 6.525, 15.429], [7.202, 5.286, 16.983], [9.197, 4.47, 21.93], [0.446, 1.619, 23.946], [6.154, 5.196, 18.806], [6.652, 8.304, 16.194], [2.237, 4.431, 15.862], [9.196, 5.723, 23.514], [5.253, 4.685, 15.805], [0.447, 8.307, 22.414], [2.199, 4.469, 21.935], [9.789, 0.48, 14.148], [6.574, 4.249, 13.01], [3.845, 8.225, 14.133], [5.425, 8.732, 14.695], [5.249, 2.092, 14.925], [10.271, 5.649, 15.447], [8.759, 9.944, 19.02], [0.66, 0.5, 19.634], [7.241, 8.584, 12.207], [6.01, 9.098, 18.094], [2.804, 1.719, 15.973], [1.32, 4.81, 13.344], [5.873, 0.131, 12.712], [9.088, 4.496, 17.751], [9.763, 8.664, 11.497], [5.37, 6.856, 17.12], [1.846, 8.963, 16.26], [3.209, 6.718, 14.688]]}, "structure_after_r2SCAN": {"cell_angstrom": [10.5, 10.5, 29.0], "elements": "O O O O Si O O Si O Si O Si O O O O O Si Si O O Si Si Si O Si O O O Si O O O Si Si O O O Si O Si O O Si O Si O O Si O O O O O Si O O O O O O Si O Si Si O O O Si O O Si O O Hf O O O O O Hf O Hf Hf O O O Hf Hf O Hf Hf O O Hf Hf O O O O O O O O O Hf O O Hf Hf O O O O O O O Hf O O O Hf Hf Hf O Hf Hf O O O Hf O O O Hf O O O Hf O Hf O Hf O Ba Ba Ge O O O O Ba O O Ba Ba Ba O O O Ge O", "tags": "111010101100111010101010011111110101000001110000000000011001110011110001112212122212112122222111111122121221212212112121112111222212211221112122111111111111111111", "positions_angstrom": [[3.542, 8.06, 12.307], [7.955, 8.06, 9.712], [1.506, 2.4, 12.687], [5.884, 2.443, 5.326], [1.881, 1.376, 11.563], [0.564, 1.267, 5.241], [7.607, 1.728, 12.382], [8.22, 1.629, 8.126], [8.835, 5.777, 8.974], [4.104, 6.684, 11.529], [4.979, 0.571, 7.091], [3.121, 4.092, 7.508], [6.735, 2.616, 15.888], [0.516, 9.611, 9.387], [0.497, 4.907, 10.288], [8.508, 2.124, 5.086], [9.542, 0.697, 11.183], [9.2, 8.319, 5.703], [1.588, 8.562, 8.779], [8.0, 7.351, 5.097], [5.479, 0.678, 9.783], [5.835, 0.018, 8.344], [8.444, 7.865, 11.292], [1.862, 1.843, 8.603], [3.276, 1.653, 5.457], [4.388, 8.025, 8.763], [8.181, 2.056, 9.626], [2.904, 5.024, 8.838], [2.718, 5.785, 11.296], [1.886, 5.68, 9.904], [8.983, 3.72, 11.193], [1.364, 7.143, 9.508], [7.012, 6.582, 7.374], [9.359, 5.141, 10.382], [3.934, 6.487, 5.995], [3.124, 9.01, 9.065], [9.583, 1.3, 7.322], [5.411, 6.386, 5.301], [4.66, 1.943, 6.275], [0.157, 7.94, 5.054], [6.974, 6.236, 5.773], [1.316, 10.348, 11.855], [3.377, 2.011, 9.158], [8.583, 2.048, 11.176], [1.915, 0.639, 7.511], [9.534, 1.0, 5.719], [1.792, 3.168, 7.64], [2.84, 7.321, 5.136], [8.152, 7.243, 8.334], [7.395, 0.229, 7.938], [2.162, 9.77, 5.25], [4.149, 7.168, 7.437], [7.429, 4.682, 5.454], [3.195, 5.057, 6.22], [1.643, 8.293, 5.633], [5.217, 3.083, 10.954], [4.644, 7.115, 10.056], [9.048, 9.944, 5.452], [7.467, 2.858, 7.368], [8.883, 6.264, 11.5], [5.145, 6.027, 12.467], [5.144, 2.295, 15.752], [4.41, 3.12, 7.365], [1.981, 0.748, 5.866], [4.457, 1.882, 10.332], [1.137, 1.729, 10.049], [5.673, 8.932, 8.468], [3.498, 1.105, 11.457], [7.337, 3.072, 5.76], [9.196, 7.953, 7.306], [1.437, 8.235, 7.23], [10.56, 9.969, 10.907], [0.315, 4.664, 19.367], [5.524, 0.347, 18.991], [1.696, -0.555, 23.214], [-0.056, 5.844, 23.639], [7.885, 8.319, 15.601], [1.7, 8.692, 21.63], [-0.432, 6.641, 17.598], [5.197, 8.699, 21.627], [8.696, -0.553, 23.212], [5.197, 6.172, 21.828], [8.647, 6.937, 19.138], [5.196, -0.551, 23.211], [0.944, 2.275, 17.647], [4.465, 1.992, 17.207], [5.196, 0.922, 21.821], [6.295, 9.191, 19.473], [6.948, 7.286, 22.11], [6.947, 3.404, 23.584], [5.196, 4.699, 23.215], [-0.052, 2.032, 22.112], [3.448, 3.403, 23.587], [-0.422, 1.678, 15.159], [3.096, 5.038, 16.203], [1.61, 3.114, 19.296], [0.909, 9.52, 16.988], [0.034, 7.382, 19.954], [0.006, 7.576, 14.962], [-0.108, 2.122, 20.014], [-0.053, 3.402, 23.584], [8.697, 6.167, 21.818], [3.351, 2.203, 19.936], [6.95, 5.846, 23.637], [6.624, 7.158, 20.005], [6.948, 2.036, 22.11], [1.697, 6.165, 21.824], [2.101, 6.868, 16.958], [3.446, 7.284, 22.114], [8.747, 3.394, 19.519], [6.947, 8.654, 23.585], [-0.055, 8.651, 23.581], [8.093, 5.151, 19.632], [1.697, 0.915, 21.823], [7.512, 6.386, 17.472], [3.324, 6.812, 19.748], [3.445, 5.845, 23.642], [5.057, 6.248, 18.969], [8.698, 0.918, 21.823], [2.392, 8.853, 14.803], [2.641, 4.641, 18.229], [1.379, 6.276, 18.852], [3.446, 2.035, 22.112], [8.996, 6.561, 15.864], [7.098, 2.282, 19.92], [-0.288, 3.203, 16.239], [1.696, 4.695, 23.216], [5.196, 3.45, 21.629], [3.446, 0.595, 23.638], [3.448, 8.653, 23.588], [5.166, 2.262, 19.114], [6.946, 0.596, 23.636], [8.694, 8.695, 21.627], [6.971, 5.794, 15.224], [6.671, 4.464, 16.755], [8.698, 3.444, 21.626], [-0.053, 0.593, 23.642], [5.643, 4.264, 18.554], [6.156, 7.545, 16.119], [1.617, 3.888, 15.605], [8.696, 4.698, 23.21], [4.676, 3.889, 15.516], [-0.052, 7.281, 22.11], [1.699, 3.444, 21.631], [9.125, -0.432, 14.069], [6.418, 4.039, 13.0], [3.519, 7.728, 14.039], [5.029, 8.308, 14.678], [4.721, 1.299, 14.596], [9.548, 4.798, 15.117], [8.139, 8.99, 18.866], [0.038, -0.433, 19.32], [7.469, 8.538, 12.324], [5.43, 8.173, 18.008], [2.19, 1.025, 15.499], [0.892, 4.781, 13.197], [5.558, -0.242, 12.622], [8.547, 3.582, 17.469], [9.895, 8.628, 11.51], [4.891, 6.008, 16.923], [1.276, 8.157, 16.026], [2.956, 6.143, 14.48]]}, "run_times": ["melt and quench of 2 cells with the learned potential PET-MAD, 64 runs (162 atoms): 2,371 to 5,927 s each on 4 vCPUs (AMD EPYC, Intel Xeon).", "r²SCAN relaxation, 126 runs (162 atoms): 121 to 983 s each on 16 vCPUs (AMD EPYC, Intel Xeon).", "HSE06 single point, 4 runs (162 atoms): 377 to 1,024 s each on 16 vCPUs (AMD EPYC, Intel Xeon).", "r²SCAN relaxation (162 atoms): 635 s on 16 vCPUs (AMD EPYC)."]}